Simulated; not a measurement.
{"material": "amorphous SiO₂/largely crystalline HfO₂ with an oxide layer of 75% V and 25% Y", "family": "dipole layers between amorphous silica and largely crystalline hafnia", "design": {"dopant": "V", "codopant": "Y", "share": 25}, "added_cations_1e14_per_cm2": {"V": 5.44, "Y": 1.81}, "method": "Learned potentials made this structure. NEP89 quenched the two films, and PET-MAD relaxed them, and then, with every mass set to 25 u, melted the middle of the stack at 5000 K, held it at 3200 K for 4.5 ps, cooled it to 1400 K in 9 ps and then to 100 K, and relaxed it. r²SCAN at 500 eV (PAW, Γ point, dipole correction) then relaxed it for up to 12 steps, towards 0.12 eV/Å. Atoms tagged 0 stayed where the potentials put them, and those tagged 2 moved as one body. The undoped stacks' and crystalline oxides' values were calculated beforehand in the DFT code, with the same PAW files. A threshold shift is the vacuum step of a blank, which is the same stack with a layer of HfO₂, less this stack's.", "check_against_measurements": "This method missed its check: for six elements, differences between mean shifts were 0.32 V off, where 0.25 was allowed and predicting no change gives 0.44. That supports a large change's direction, and not its size. The other quantities are unchecked. No measured shift was compared for V. Measured with Y alone, in other stacks: −0.14 V for 0.1 nm of its oxide, and −0.22 V for 0.7 nm (Zheng et al., IEEE Transactions on Electron Devices, 2022).", "limits": "There is no silicon channel, gate metal or fixed charge, and the layer was put at the interface by hand. The potentials have no explicit long-range electrostatics. PET-MAD's energies favour large dipoles more than r²SCAN's do, so it probably exaggerates differences between layers. The slab's free faces can set its gap. The melt's height is fixed by an assumed volume for each oxide, which the added thickness mostly repeats.", "note": "This is one small glass. Its step scatters from glass to glass by 0.6 to 1.2 V, depending on the layer, so only the mean of many is a prediction. A state's shares are as the DFT code divides it among the atoms, and another division would give other shares.", "zero_of_the_shifts": "The blank only adds HfO₂ to HfO₂, which should shift nothing, yet its vacuum step lies 0.26 ± 0.05 V from that of the stack with no layer, for an unknown cause. So the zero of these shifts is unsure by about that much, and those from the blank were mostly more negative than the measured ones.", "threshold_shift_of_all_cells_V": {"mean": -0.318, "standard_error": 0.074, "cells": 126, "mean_from_the_stack_with_no_layer": -0.05}, "r2SCAN": {"vacuum_step_hafnia_less_silica_eV": -0.295, "slab_gap_eV": 1.497, "highest_filled_state_shares": {"Si": 0.04, "O": 0.94, "Hf": 0.0, "V": 0.0, "Y": 0.01}, "lowest_empty_state_shares": {"Si": 0.02, "O": 0.24, "Hf": 0.0, "V": 0.73, "Y": 0.0}, "threshold_shift_V": -1.244, "largest_force_left_eV_per_angstrom": 0.102, "dopants": {"V": {"effective_coordination_number": 3.75, "oxygen_bond_angstrom": 1.695, "share_of_its_oxygens_on_Si": 0.09, "share_of_its_oxygens_on_Hf": 0.68}, "Y": {"effective_coordination_number": 5.15, "oxygen_bond_angstrom": 2.228, "share_of_its_oxygens_on_Si": 0.27, "share_of_its_oxygens_on_Hf": 0.45}}, "Si_O_Si_bridges": 44, "oxygens_on_one_Si": 8, "O_O_bonds": 0}, "structure_from_the_learned_potentials": {"cell_angstrom": [10.5, 10.5, 30.0], "elements": "Si O Si O O O O Si Si Si O Si Si O O O O O Si O O O Si Si O O Si O O Si Si O Si O O O O O Si O O Si O O O O O Si Si O O O O Si Si O O O O O O Si Si O O O O Si O Si O O O Hf Hf O Hf Hf O Hf Hf O O O O O O O O O Hf Hf Hf O O O O O O O Hf Hf Hf Hf O O O O Hf O O O Hf O O Hf O O O O O Hf O O O O O Hf O O O O Hf O Hf Hf Hf Hf O O O O O Hf O V O Y O O O O V O Y V O O O V O O O V O O O O V O", "tags": "11111001000011011001110101010110000100111000010100101100000111001011101122211121121121111122211112121112121211111212221211212212111211111211122111111111111111111111111111", "positions_angstrom": [[6.075, 6.096, 9.455], [8.012, 3.272, 14.494], [1.824, 4.34, 10.59], [3.377, 1.415, 12.096], [7.224, 0.073, 9.829], [4.228, 0.771, 6.013], [3.615, 0.023, 8.368], [9.891, 5.776, 9.97], [8.544, 1.323, 6.129], [1.654, 8.799, 6.634], [7.317, 7.693, 6.111], [6.32, 3.353, 6.166], [7.691, 6.206, 11.928], [7.319, 2.789, 10.024], [10.498, 6.438, 8.555], [6.434, 6.453, 10.96], [9.377, 4.237, 10.036], [3.289, 8.769, 6.464], [4.272, 9.977, 6.983], [6.719, 8.888, 12.04], [0.811, 0.616, 12.147], [9.125, 9.845, 12.589], [1.027, 1.058, 5.845], [5.94, 3.02, 9.215], [3.034, 5.487, 8.03], [4.74, 2.244, 9.966], [7.544, 6.204, 6.753], [8.96, 6.681, 10.938], [8.376, 9.32, 7.994], [4.671, 1.151, 11.178], [8.348, 3.42, 11.078], [3.107, 3.1, 7.14], [0.102, 6.146, 6.975], [7.594, 2.522, 5.581], [7.888, 10.376, 5.714], [8.886, 2.291, 12.108], [9.104, 5.886, 6.446], [1.35, 9.315, 8.175], [1.898, 1.552, 11.476], [9.767, 0.15, 9.981], [0.784, 5.654, 10.944], [2.081, 4.222, 7.675], [1.308, 1.248, 7.45], [0.946, 4.78, 6.667], [2.177, 1.953, 5.066], [1.564, 3.147, 11.602], [8.712, 1.345, 7.774], [6.354, 10.102, 11.125], [7.343, 9.203, 6.714], [6.665, 4.953, 6.173], [6.092, 1.052, 11.989], [1.139, 9.95, 5.586], [4.771, 10.11, 10.634], [3.412, 6.281, 9.363], [8.544, 0.18, 8.898], [5.803, 9.532, 7.105], [6.145, 2.661, 7.644], [0.892, 7.412, 6.325], [7.179, 6.339, 8.332], [7.585, 6.649, 13.471], [1.437, 3.819, 9.112], [10.19, 10.149, 11.491], [2.012, 0.276, 8.562], [4.918, 3.121, 5.329], [3.22, 5.162, 10.588], [10.025, 1.533, 5.485], [1.912, 1.044, 9.946], [8.803, 2.018, 13.746], [5.573, 4.581, 9.3], [3.613, 2.255, 5.839], [4.803, 7.018, 9.132], [7.874, 0.866, 14.476], [2.091, 9.702, 23.085], [9.097, 8.031, 24.215], [0.358, 5.594, 22.606], [7.335, 6.436, 20.665], [9.13, 2.685, 22.081], [7.52, 1.95, 16.344], [9.106, 4.605, 23.112], [3.717, 4.519, 19.404], [9.23, 7.415, 20.316], [7.348, 6.786, 24.343], [5.727, 8.077, 18.597], [7.365, 3.71, 21.458], [5.595, 1.639, 23.789], [0.266, 8.835, 20.201], [7.483, 1.212, 21.713], [1.99, 1.052, 20.236], [1.059, 1.59, 17.709], [5.834, 10.295, 20.087], [3.838, 0.303, 23.622], [7.339, 0.303, 23.633], [5.594, 8.039, 24.208], [3.836, 9.73, 16.004], [3.822, 3.936, 17.346], [1.133, 6.828, 15.765], [2.738, 2.792, 15.209], [3.85, 9.225, 24.925], [4.248, 6.866, 16.551], [9.098, 1.635, 23.805], [0.646, 0.04, 19.021], [0.114, 3.2, 18.909], [5.954, 8.218, 20.605], [3.858, 5.598, 22.605], [3.778, 6.096, 20.673], [2.096, 1.639, 23.787], [9.627, 1.552, 19.782], [2.086, 7.132, 22.408], [7.741, 0.433, 19.785], [4.021, 1.173, 21.753], [7.885, 8.991, 20.55], [6.506, 10.419, 16.595], [1.962, 2.572, 21.816], [5.608, 4.611, 23.102], [5.596, 5.412, 18.541], [0.337, 0.301, 23.632], [5.588, 7.131, 22.402], [3.847, 6.784, 24.346], [5.18, 4.522, 14.895], [0.343, 9.221, 24.933], [7.034, 3.916, 16.829], [3.781, 0.068, 19.981], [7.337, 9.224, 24.933], [3.914, 8.728, 20.831], [2.107, 4.609, 23.103], [0.348, 6.78, 24.352], [0.668, 4.251, 17.179], [7.362, 5.595, 22.605], [0.262, 3.7, 21.43], [0.628, 4.324, 14.644], [5.337, 3.246, 19.863], [5.596, 9.704, 23.073], [0.717, 2.528, 15.872], [0.403, 6.295, 20.684], [7.256, 5.101, 15.072], [7.044, 3.913, 18.886], [5.555, 2.799, 21.975], [2.094, 8.034, 24.214], [7.771, 4.576, 12.042], [6.825, 6.7, 16.29], [0.251, 1.319, 21.971], [9.1, 7.128, 22.407], [9.091, 9.698, 23.087], [2.135, 7.617, 20.293], [3.759, 3.689, 21.605], [5.612, 6.791, 17.46], [8.785, 8.632, 15.765], [2.472, 8.057, 16.986], [2.429, 9.36, 18.914], [9.164, 7.336, 18.25], [7.18, 1.898, 18.45], [2.436, 6.606, 18.643], [4.871, 0.37, 16.635], [0.553, 9.253, 17.224], [7.678, 9.177, 13.941], [9.41, 8.73, 17.284], [2.461, 7.499, 12.622], [2.448, 7.5, 9.826], [8.926, 10.085, 18.279], [0.256, 5.399, 15.858], [9.091, 5.641, 15.719], [5.259, 1.975, 15.835], [8.962, 4.255, 19.194], [4.191, 3.431, 15.801], [4.308, 0.807, 18.158], [0.482, 8.71, 11.199], [9.366, 2.342, 16.784], [1.978, 3.624, 19.65], [1.574, 7.426, 11.332], [10.301, 1.791, 14.29]]}, "structure_after_r2SCAN": {"cell_angstrom": [10.5, 10.5, 30.0], "elements": "Si O Si O O O O Si Si Si O Si Si O O O O O Si O O O Si Si O O Si O O Si Si O Si O O O O O Si O O Si O O O O O Si Si O O O O Si Si O O O O O O Si Si O O O O Si O Si O O O Hf Hf O Hf Hf O Hf Hf O O O O O O O O O Hf Hf Hf O O O O O O O Hf Hf Hf Hf O O O O Hf O O O Hf O O Hf O O O O O Hf O O O O O Hf O O O O Hf O Hf Hf Hf Hf O O O O O Hf O V O Y O O O O V O Y V O O O V O O O V O O O O V O", "tags": "11111001000011011001110101010110000100111000010100101100000111001011101122211121121121111122211112121112121211111212221211212212111211111211122111111111111111111111111111", "positions_angstrom": [[6.065, 6.194, 9.456], [8.497, 3.891, 14.274], [1.84, 4.374, 10.589], [3.392, 1.442, 12.103], [7.315, 0.007, 9.944], [4.228, 0.771, 6.013], [3.615, 0.023, 8.368], [9.919, 5.812, 9.927], [8.544, 1.323, 6.129], [1.654, 8.799, 6.634], [7.317, 7.693, 6.111], [6.32, 3.353, 6.166], [7.736, 6.377, 11.756], [7.36, 2.749, 9.959], [10.498, 6.438, 8.555], [6.448, 6.799, 10.883], [9.356, 4.315, 9.853], [3.289, 8.769, 6.464], [4.272, 9.977, 6.983], [6.605, 9.143, 12.426], [0.794, 0.671, 12.138], [8.99, 10.036, 12.412], [1.027, 1.058, 5.845], [5.958, 3.067, 9.218], [3.034, 5.487, 8.03], [4.737, 2.309, 9.953], [7.544, 6.204, 6.753], [9.0, 6.798, 10.776], [8.376, 9.32, 7.994], [4.702, 1.236, 11.19], [8.354, 3.553, 10.926], [3.107, 3.1, 7.14], [0.102, 6.146, 6.975], [7.594, 2.522, 5.581], [7.888, 10.376, 5.714], [9.127, 2.617, 11.977], [9.104, 5.886, 6.446], [1.35, 9.315, 8.175], [1.917, 1.577, 11.477], [9.847, 0.182, 9.888], [0.77, 5.655, 10.953], [2.081, 4.222, 7.675], [1.308, 1.248, 7.45], [0.946, 4.78, 6.667], [2.177, 1.953, 5.066], [1.621, 3.177, 11.583], [8.712, 1.345, 7.774], [6.414, 10.207, 11.287], [7.343, 9.203, 6.714], [6.665, 4.953, 6.173], [6.127, 1.238, 11.995], [1.139, 9.95, 5.586], [4.859, 10.194, 10.686], [3.384, 6.32, 9.346], [8.544, 0.18, 8.898], [5.803, 9.532, 7.105], [6.145, 2.661, 7.644], [0.892, 7.412, 6.325], [7.179, 6.339, 8.332], [7.92, 6.842, 13.249], [1.448, 3.836, 9.115], [10.177, 10.223, 11.437], [2.012, 0.276, 8.562], [4.918, 3.121, 5.329], [3.222, 5.217, 10.578], [10.025, 1.533, 5.485], [1.948, 1.045, 9.95], [9.299, 2.596, 13.614], [5.649, 4.639, 9.406], [3.613, 2.255, 5.839], [4.767, 7.045, 9.06], [8.471, 1.439, 14.408], [2.754, 10.468, 22.797], [9.76, 8.796, 23.927], [1.021, 6.36, 22.319], [7.976, 7.16, 20.36], [9.788, 3.432, 21.789], [8.089, 2.588, 16.196], [9.769, 5.37, 22.824], [4.408, 5.272, 19.157], [9.867, 8.158, 20.017], [8.01, 7.552, 24.055], [6.235, 8.83, 18.29], [8.024, 4.47, 21.145], [6.258, 2.404, 23.501], [0.863, 9.626, 19.921], [8.119, 1.98, 21.446], [2.653, 1.847, 19.959], [1.621, 2.426, 17.499], [6.47, 11.028, 19.807], [4.501, 1.069, 23.334], [8.002, 1.068, 23.346], [6.257, 8.805, 23.92], [4.312, 10.451, 15.649], [4.441, 4.605, 17.138], [1.564, 7.629, 15.628], [3.274, 3.512, 14.991], [4.512, 9.991, 24.637], [4.76, 7.552, 16.307], [9.76, 2.4, 23.517], [1.302, 0.851, 18.785], [0.79, 4.012, 18.76], [6.559, 8.942, 20.303], [4.521, 6.363, 22.317], [4.495, 6.884, 20.38], [2.759, 2.404, 23.499], [10.239, 2.321, 19.559], [2.749, 7.898, 22.12], [8.383, 1.153, 19.551], [4.676, 1.956, 21.471], [8.504, 9.707, 20.249], [6.977, 10.942, 16.238], [2.644, 3.35, 21.558], [6.271, 5.377, 22.814], [6.265, 6.168, 18.227], [1.0, 1.066, 23.344], [6.251, 7.897, 22.115], [4.51, 7.55, 24.058], [5.686, 5.224, 14.703], [1.006, 9.986, 24.646], [7.571, 4.552, 16.653], [4.438, 0.825, 19.716], [8.0, 9.989, 24.646], [4.548, 9.508, 20.587], [2.77, 5.374, 22.816], [1.011, 7.546, 24.064], [1.225, 5.024, 16.976], [8.025, 6.361, 22.317], [0.906, 4.461, 21.095], [1.14, 5.119, 14.439], [5.972, 3.979, 19.607], [6.259, 10.469, 22.785], [1.244, 3.307, 15.626], [1.052, 7.066, 20.398], [7.77, 5.7, 14.938], [7.686, 4.659, 18.692], [6.219, 3.559, 21.721], [2.756, 8.8, 23.926], [7.637, 4.743, 11.733], [7.32, 7.567, 15.892], [0.931, 2.103, 21.7], [9.763, 7.893, 22.119], [9.754, 10.464, 22.8], [2.758, 8.414, 20.028], [4.436, 4.466, 21.356], [6.167, 7.546, 17.152], [9.516, 9.349, 15.437], [3.025, 8.822, 16.737], [3.054, 10.134, 18.67], [9.822, 8.14, 17.954], [7.778, 2.601, 18.252], [3.026, 7.403, 18.395], [5.387, 1.036, 16.302], [1.182, 10.12, 16.98], [7.791, 9.738, 14.146], [10.054, 9.536, 16.983], [2.525, 7.532, 12.552], [2.386, 7.516, 9.798], [9.424, 10.879, 17.896], [0.749, 6.162, 15.689], [9.572, 6.328, 15.6], [5.827, 2.638, 15.548], [9.605, 5.032, 18.915], [4.751, 4.098, 15.58], [4.893, 1.488, 17.837], [0.476, 8.763, 11.264], [9.918, 3.065, 16.478], [2.679, 4.415, 19.424], [1.554, 7.46, 11.33], [10.855, 2.539, 14.018]]}, "run_times": ["melt and quench of 2 cells with the learned potential PET-MAD, 64 runs (170 atoms): 2,615 to 6,395 s each on 4 vCPUs (AMD EPYC, Intel Xeon).", "r²SCAN relaxation, 128 runs (170 atoms): 99 to 728 s each on 16 vCPUs (AMD EPYC, Intel Xeon).", "HSE06 single point, 4 runs (170 atoms): 606 to 1,028 s each on 16 vCPUs (AMD EPYC, Intel Xeon)."]}